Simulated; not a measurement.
{"formula": "Ti2Pd2InGa", "space_group": "P-6m2", "property": "Bader charges", "method": {"name": "r²SCAN, with Bader's analysis of the density", "program": "our DFT code", "known_error": "In our tests on over 100 crystals, our DFT code's and VASP's mean charges of an element differed by 0.01 e in the median, and by about 0.3 e at most, in perchlorates, where our DFT code's match a calculation with all the electrons."}, "notes": ["A Bader charge is not an oxidation state: in a salt it's usually smaller, and in an alloy it also counts how the atoms share the space.", "Our own script averages the atoms' charges, and gives any maximum of the density on a bond between two like atoms of a non-metal or metalloid to those atoms.", "Electrons between the atoms, as in an electride, count as an atom's unless the density has a maximum there."], "caution": "The crystal's structure or ground state is in some doubt; see the notes after the results.", "structure": {"cell": {"a": 4.501, "c": 5.595}, "sites": [["Ti", "2g", 0, 0, 0.2368], ["Pd", "1c", "1/3", "2/3", 0], ["Pd", "1f", "2/3", "1/3", 0.5], ["In", "1d", "1/3", "2/3", 0.5], ["Ga", "1e", "2/3", "1/3", 0]], "relaxed_in": "r²SCAN", "starting_structure": "a calculated one from the Open Quantum Materials Database"}, "values": {"mean_charges_e": {"Ti": 1.23, "Pd": -1.17, "In": 0.0, "Ga": -0.13}, "mean_basin_volumes_Å3": {"Ti": 11.5, "Pd": 20.5, "In": 18.1, "Ga": 15.9}}, "ground_state": {"method": "r²SCAN", "program": "our DFT code", "energy_above_hull_meV_per_atom": 39, "magnetic_order": "antiferromagnetic"}, "notes_on_the_results": {"notes": ["The remaining notes are on the crystal's structure and ground state.", "Only some starts reach its moments, and DFT often gives such a metal moments that the real one lacks, so this one's may not be real."]}, "run_times": {"this_property": ["Our DFT code, r²SCAN single point with Bader charges (12 atoms, 540 k-points, spin-polarised): 49 s on 16 vCPUs (AMD EPYC)."]}}